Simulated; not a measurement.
{"formula": "Cs3CaPb2Cl9", "space_group": "P-3m1", "property": "Bader charges", "method": {"name": "r²SCAN+rVV10, with Bader's analysis of the density", "program": "our DFT code", "known_error": "In our tests on over 100 crystals, our DFT code's and VASP's mean charges of an element differed by 0.01 e in the median, and by about 0.3 e at most, in perchlorates, where our DFT code's match a calculation with all the electrons."}, "notes": ["A Bader charge is not an oxidation state: in a salt it's usually smaller, and in an alloy it also counts how the atoms share the space.", "Our own script averages the atoms' charges, and gives any maximum of the density on a bond between two like atoms of a non-metal or metalloid to those atoms.", "The values leave out spin–orbit coupling.", "The remaining notes are on the crystal's structure and ground state.", "Without spin–orbit coupling, the gap in r²SCAN+rVV10 of a halide of Tl or Pb is typically about 10% too narrow.", "With spin–orbit coupling a gap in r²SCAN+rVV10 is usually too narrow, so it needn't be nearer the real one than the gap without."], "structure": {"cell": {"a": 7.839, "c": 9.601}, "sites": [["Cs", "1a", 0, 0, 0], ["Cs", "2d", "1/3", "2/3", 0.3343], ["Ca", "1b", 0, 0, 0.5], ["Pb", "2d", "1/3", "2/3", 0.8267], ["Cl", "3e", 0.5, 0, 0], ["Cl", "6i", 0.1613, 0.8387, 0.6608]], "relaxed_in": "r²SCAN+rVV10", "starting_structure": "a calculated one from the Alexandria database"}, "values": {"mean_charges_e": {"Cs": 0.9, "Ca": 1.58, "Pb": 1.33, "Cl": -0.77}, "mean_basin_volumes_Å3": {"Cs": 42.3, "Ca": 12.6, "Pb": 22.6, "Cl": 35.8}}, "ground_state": {"method": "r²SCAN+rVV10", "program": "our DFT code", "energy_above_hull_meV_per_atom": 23, "magnetic_order": "none"}, "run_times": {"this_property": ["Our DFT code, r²SCAN+rVV10 single point with Bader charges (15 atoms, 100 k-points): 26 s on 4 vCPUs (Intel Xeon)."]}}